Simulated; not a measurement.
{"formula": "ZnSO4", "space_group": "F-43m", "property": "electronic permittivity and Born charges", "method": {"name": "HSE06 perturbation theory, with the ions held, on the structure from r²SCAN", "program": "dft", "known_error": "In our tests of HSE06 on 19 crystals without moments, the electronic permittivity was typically 2% from the measured one, and at worst 35% too low."}, "notes": ["The indices and the reflectance, at normal incidence, hold well below the gap and above the vibrations, and the polarisability is by Clausius and Mossotti's relation.", "Tensors have x along a and y in the plane of a and b, and a Born tensor is that of the atom at its site's listed position, with a row for each direction of the field.", "The remaining notes are on the crystal's structure and ground state.", "A real form can lie above another if it is made at high pressure or temperature. DFT can also misrank two forms, as r²SCAN puts rutile above anatase, and hcp Co above bcc.", "The gap in r²SCAN is typically 20 to 30% too narrow, by our tests."], "caution": "Some of these results are doubtful; see the notes after them.", "structure": {"cell": {"a": 7.789}, "sites": [["Zn", "4a", 0, 0, 0], ["S", "4c", 0.25, 0.25, 0.25], ["O", "16e", 0.1414, 0.1414, 0.1414]], "relaxed_in": "r²SCAN", "starting_structure": "a calculated one from the Materials Project"}, "values": {"electronic_permittivity": 1.94, "refractive_index": 1.39, "principal_refractive_indices": [1.392, 1.392, 1.392], "birefringence": 0.0, "reflectance_below_the_gap": 0.027, "electronic_polarisability_Å3_per_formula_unit": 6.72, "electronic_permittivity_tensor": [[1.94, 0, 0], [0, 1.94, 0], [0, 0, 1.94]], "born_charges_e": [{"site": "Zn", "mean": 2.36}, {"site": "S", "mean": 3.88}, {"site": "O", "mean": -1.56, "tensor": [[-1.56, -0.72, -0.72], [-0.72, -1.56, -0.72], [-0.72, -0.72, -1.56]]}]}, "measured": ["Measured on ZnSO4 (Pnma): refractive index 1.658 (298 K).", "Measured on ZnSO4 (zincosite): refractive index 1.669 (at 589 nm).", "Measured on ZnSO4 (zincosite): refractive index 1.669 (at 589 nm, single value)."], "ground_state": {"method": "r²SCAN", "program": "dft", "energy_above_hull_meV_per_atom": 97, "magnetic_order": "none"}, "notes_on_the_results": {"notes": ["The structure's stability wasn't tested in HSE06. In r²SCAN a vibration at Γ is imaginary, at 123i cm⁻¹.", "The remaining notes are on the crystal's structure and ground state.", "The crystal lies 97 meV per atom above another structure of this formula, one built by analogy with a form of MgSO₄, in space group Cmcm.", "Another structure of this formula, a measured one (COD 9009831) in space group Pnma, lies 94 meV per atom below the crystal."]}, "run_times": {"this_property": ["HSE06 single point (6 atoms, 3×3×3 k-mesh): 6 s on 16 vCPUs (AMD EPYC).", "HSE06 DFPT permittivity and Born charges with their ground state (6 atoms, 3×3×3 k-mesh, further k-points of its own for the field's response): 13 s on 16 vCPUs (AMD EPYC).", "Together these used 5.1 vCPU-minutes."]}}